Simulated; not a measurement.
{"material": "amorphous SiO₂/largely crystalline HfO₂ with an oxide layer of 75% B and 25% Zr", "family": "dipole layers between amorphous silica and largely crystalline hafnia", "design": {"dopant": "B", "codopant": "Zr", "share": 25}, "added_cations_1e14_per_cm2": {"B": 5.44, "Zr": 1.81}, "method": "Learned potentials made this structure. NEP89 quenched the two films, and PET-MAD relaxed them, and then, with every mass set to 25 u, melted the middle of the stack at 5000 K, held it at 3200 K for 4.5 ps, cooled it to 1400 K in 9 ps and then to 100 K, and relaxed it. r²SCAN at 500 eV (PAW, Γ point, dipole correction) then relaxed it for up to 12 steps, towards 0.12 eV/Å. Atoms tagged 0 stayed where the potentials put them, and those tagged 2 moved as one body. The undoped stacks' and crystalline oxides' values were calculated beforehand in the DFT code, with the same PAW files. A threshold shift is the vacuum step of a blank, which is the same stack with a layer of HfO₂, less this stack's.", "check_against_measurements": "This method missed its check: for six elements, differences between mean shifts were 0.32 V off, where 0.25 was allowed and predicting no change gives 0.44. That supports a large change's direction, and not its size. The other quantities are unchecked. No measured shift was compared for B. No measured shift was compared for Zr.", "limits": "There is no silicon channel, gate metal or fixed charge, and the layer was put at the interface by hand. The potentials have no explicit long-range electrostatics. PET-MAD's energies favour large dipoles more than r²SCAN's do, so it probably exaggerates differences between layers. The slab's free faces can set its gap. The melt's height is fixed by an assumed volume for each oxide, which the added thickness mostly repeats.", "note": "This is one small glass. Its step scatters from glass to glass by 0.6 to 1.2 V, depending on the layer, so only the mean of many is a prediction. A state's shares are as the DFT code divides it among the atoms, and another division would give other shares.", "zero_of_the_shifts": "The blank only adds HfO₂ to HfO₂, which should shift nothing, yet its vacuum step lies 0.26 ± 0.05 V from that of the stack with no layer, for an unknown cause. So the zero of these shifts is unsure by about that much, and those from the blank were mostly more negative than the measured ones. This layer's mean shift is negative from the blank and positive from the stack with no layer, so the calculation doesn't show which way it moves a threshold.", "threshold_shift_of_all_cells_V": {"mean": -0.006, "standard_error": 0.083, "cells": 126, "mean_from_the_stack_with_no_layer": 0.252}, "r2SCAN": {"vacuum_step_hafnia_less_silica_eV": -2.064, "slab_gap_eV": 4.282, "highest_filled_state_shares": {"O": 0.95, "Si": 0.04, "Hf": 0.01, "B": 0.0, "Zr": 0.01}, "lowest_empty_state_shares": {"O": 0.41, "Si": 0.0, "Hf": 0.59, "B": 0.0, "Zr": 0.0}, "threshold_shift_V": 0.14, "largest_force_left_eV_per_angstrom": 0.297, "dopants": {"B": {"effective_coordination_number": 2.97, "oxygen_bond_angstrom": 1.373, "share_of_its_oxygens_on_Si": 0.06, "share_of_its_oxygens_on_Hf": 0.65}, "Zr": {"effective_coordination_number": 5.01, "oxygen_bond_angstrom": 2.076, "share_of_its_oxygens_on_Si": 0.2, "share_of_its_oxygens_on_Hf": 0.4}}, "Si_O_Si_bridges": 46, "oxygens_on_one_Si": 4, "O_O_bonds": 0}, "structure_from_the_learned_potentials": {"cell_angstrom": [10.5, 10.5, 29.0], "elements": "O O O O O Si O Si O O O O Si O Si O Si O Si O O O O Si O Si Si Si O Si O O O Si O Si Si O Si Si O O Si O O Si O Si O O O O O O O Si Si O O O O Si O O O O O O Si O O Si O O O O Hf O Hf Hf Hf Hf O O O O O O O Hf O O O O O O Hf O Hf Hf O O O O O O Hf O O O O Hf O Hf O O O Hf O Hf O O O O Hf O O O O O Hf Hf Hf O O Hf Hf O O Hf O Hf Hf Hf O O O O B B Zr O B B B O O O B O O O O O Zr", "tags": "111010001010100110011111111010010001111111010010001100111010000001000010112111222221212221211121221211112122112121212222221122122212111112112112111111111111111111111", "positions_angstrom": [[3.909, 2.15, 10.124], [2.39, 7.803, 10.117], [5.946, 6.137, 11.748], [7.817, 4.798, 8.147], [10.326, 4.08, 12.256], [1.522, 1.25, 6.396], [5.402, 3.393, 7.89], [4.64, 0.647, 6.527], [6.262, 1.188, 13.326], [2.52, 8.545, 5.576], [4.327, 4.867, 9.866], [1.077, 5.396, 6.877], [4.384, 0.657, 9.627], [9.558, 6.74, 8.108], [8.636, 4.002, 6.99], [9.591, 0.934, 9.567], [3.682, 8.548, 13.93], [3.071, 0.876, 6.282], [10.462, 2.067, 8.749], [4.83, 9.444, 13.209], [2.486, 8.356, 12.813], [7.633, 6.792, 9.929], [3.824, 1.324, 12.605], [9.997, 5.541, 11.658], [0.196, 1.474, 11.914], [2.207, 7.251, 11.644], [5.143, 0.362, 12.501], [1.106, 8.886, 6.293], [8.618, 6.112, 12.305], [4.436, 5.568, 5.895], [0.708, 10.421, 5.833], [0.635, 2.989, 9.894], [4.964, 9.688, 5.893], [10.241, 6.297, 6.688], [1.336, 2.779, 5.79], [8.548, 9.478, 12.581], [4.614, 5.281, 11.403], [8.227, 0.475, 11.907], [3.686, 2.636, 11.689], [9.673, 0.481, 11.137], [3.316, 6.093, 11.876], [9.656, 5.187, 10.114], [2.011, 4.146, 6.423], [9.941, 9.414, 11.613], [1.316, 8.785, 7.92], [4.153, 4.334, 8.374], [2.228, 3.245, 11.907], [5.995, 3.208, 6.365], [0.04, 7.7, 5.91], [4.352, 5.691, 7.515], [0.731, 6.576, 11.812], [6.127, 1.464, 16.211], [7.597, 3.036, 6.26], [9.241, 5.176, 6.021], [3.077, 10.197, 9.498], [0.713, 2.952, 11.507], [7.379, 6.866, 11.537], [9.753, 3.099, 7.731], [7.441, 8.377, 12.12], [5.626, 4.54, 5.501], [3.855, 8.33, 7.815], [4.02, 8.399, 6.185], [4.667, 7.1, 5.449], [5.421, 1.825, 5.761], [1.115, 1.322, 7.941], [5.353, 0.154, 10.859], [2.792, 3.655, 7.776], [5.012, 0.698, 8.111], [2.661, 8.774, 8.837], [3.067, 4.83, 5.381], [4.724, 3.822, 12.133], [8.626, 5.834, 9.076], [0.294, 8.056, 14.883], [3.812, 10.271, 17.569], [2.188, 1.927, 23.618], [7.1, 3.979, 15.403], [3.92, 9.248, 19.456], [5.659, 5.342, 19.952], [7.438, 8.324, 23.191], [2.186, 5.738, 22.096], [0.437, 8.326, 23.194], [0.438, 3.074, 23.193], [7.438, 6.851, 21.803], [9.315, 8.241, 19.793], [0.437, 9.576, 21.609], [4.117, 2.194, 18.237], [0.438, 1.603, 21.803], [5.688, 7.18, 23.617], [0.438, 4.326, 21.611], [5.667, 6.527, 18.374], [9.185, 9.618, 23.564], [4.211, 7.087, 14.358], [1.939, 8.263, 19.326], [3.293, 9.336, 15.321], [9.186, 1.927, 23.617], [3.904, 5.115, 17.922], [3.938, 8.324, 23.194], [7.436, 1.602, 21.803], [6.049, 1.248, 18.2], [5.686, 5.738, 22.095], [0.644, 3.026, 14.648], [2.044, 2.97, 19.397], [2.243, 6.547, 16.309], [7.435, 7.424, 18.17], [2.187, 7.178, 23.619], [9.109, 5.417, 19.874], [5.686, 0.489, 22.093], [9.187, 7.178, 23.619], [7.995, 1.976, 18.426], [9.087, 0.358, 19.953], [3.935, 4.324, 21.612], [0.32, 9.633, 19.297], [7.437, 9.575, 21.607], [3.776, 5.645, 15.607], [3.935, 9.574, 21.61], [7.126, 10.075, 17.925], [2.185, 9.619, 23.567], [2.186, 0.489, 22.094], [0.437, 6.852, 21.804], [9.187, 0.49, 22.092], [5.687, 1.928, 23.618], [5.686, 4.37, 23.569], [0.493, 5.647, 18.149], [2.79, 4.116, 14.874], [7.437, 3.074, 23.194], [3.937, 1.602, 21.804], [5.525, 0.128, 19.909], [3.937, 6.851, 21.807], [7.435, 4.325, 21.61], [2.184, 4.369, 23.57], [7.682, 3.791, 19.504], [9.187, 5.739, 22.094], [7.376, 9.093, 19.541], [2.29, 5.436, 20.011], [5.631, 8.081, 19.843], [4.047, 3.804, 19.492], [2.35, 6.586, 18.27], [9.186, 4.368, 23.567], [5.923, 2.868, 19.642], [2.263, 1.416, 18.029], [5.688, 9.62, 23.566], [0.537, 4.257, 19.599], [9.331, 6.893, 18.243], [3.937, 3.074, 23.195], [2.204, 0.213, 19.836], [8.748, 9.559, 14.18], [10.114, 8.702, 17.512], [9.373, 6.395, 16.128], [1.825, 3.27, 15.339], [0.044, 1.81, 14.819], [10.124, 9.896, 15.685], [0.756, 0.65, 14.705], [10.146, 7.138, 15.466], [9.296, 1.515, 19.01], [2.946, 9.816, 16.528], [7.329, 4.746, 17.727], [10.448, 1.012, 18.228], [1.653, 10.122, 16.896], [6.792, 4.8, 16.419], [9.597, 2.821, 19.686], [4.071, 7.702, 18.02], [9.218, 1.605, 15.219], [1.955, 2.643, 16.539], [5.801, 5.768, 16.315], [7.227, 2.052, 14.827]]}, "structure_after_r2SCAN": {"cell_angstrom": [10.5, 10.5, 29.0], "elements": "O O O O O Si O Si O O O O Si O Si O Si O Si O O O O Si O Si Si Si O Si O O O Si O Si Si O Si Si O O Si O O Si O Si O O O O O O O Si Si O O O O Si O O O O O O Si O O Si O O O O Hf O Hf Hf Hf Hf O O O O O O O Hf O O O O O O Hf O Hf Hf O O O O O O Hf O O O O Hf O Hf O O O Hf O Hf O O O O Hf O O O O O Hf Hf Hf O O Hf Hf O O Hf O Hf Hf Hf O O O O B B Zr O B B B O O O B O O O O O Zr", "tags": "111010001010100110011111111010010001111111010010001100111010000001000010112111222221212221211121221211112122112121212222221122122212111112112112111111111111111111111", "positions_angstrom": [[3.959, 2.091, 10.154], [2.406, 7.755, 10.075], [5.908, 6.059, 11.73], [7.817, 4.798, 8.147], [10.324, 3.995, 12.268], [1.522, 1.25, 6.396], [5.402, 3.393, 7.89], [4.64, 0.647, 6.527], [6.189, 0.685, 13.199], [2.52, 8.545, 5.576], [4.402, 4.775, 9.866], [1.077, 5.396, 6.877], [4.352, 0.611, 9.586], [9.558, 6.74, 8.108], [8.636, 4.002, 6.99], [9.573, 0.912, 9.533], [3.671, 8.102, 13.719], [3.071, 0.876, 6.282], [10.462, 2.067, 8.749], [4.698, 9.05, 12.912], [2.333, 8.06, 12.789], [7.642, 6.79, 9.94], [3.793, 1.107, 12.545], [9.919, 5.411, 11.62], [0.197, 1.364, 11.886], [2.123, 7.076, 11.52], [5.013, 0.028, 12.355], [1.106, 8.886, 6.293], [8.568, 6.02, 12.3], [4.436, 5.568, 5.895], [0.708, 10.421, 5.833], [0.632, 2.95, 9.921], [4.964, 9.688, 5.893], [10.241, 6.297, 6.688], [1.336, 2.779, 5.79], [8.432, 9.475, 12.534], [4.595, 5.165, 11.406], [8.209, 0.509, 11.878], [3.694, 2.496, 11.727], [9.648, 0.428, 11.088], [3.21, 5.9, 11.741], [9.546, 5.035, 10.099], [2.011, 4.146, 6.423], [9.822, 9.351, 11.582], [1.316, 8.785, 7.92], [4.153, 4.334, 8.374], [2.237, 3.108, 11.924], [5.995, 3.208, 6.365], [0.04, 7.7, 5.91], [4.352, 5.691, 7.515], [0.637, 6.458, 11.621], [6.137, 0.803, 15.952], [7.597, 3.036, 6.26], [9.241, 5.176, 6.021], [3.001, 10.217, 9.468], [0.718, 2.856, 11.535], [7.338, 6.8, 11.537], [9.753, 3.099, 7.731], [7.373, 8.317, 12.119], [5.626, 4.54, 5.501], [3.855, 8.33, 7.815], [4.02, 8.399, 6.185], [4.667, 7.1, 5.449], [5.421, 1.825, 5.761], [1.115, 1.322, 7.941], [5.298, -0.058, 10.734], [2.792, 3.655, 7.776], [5.012, 0.698, 8.111], [2.661, 8.774, 8.837], [3.067, 4.83, 5.381], [4.691, 3.724, 12.185], [8.626, 5.834, 9.076], [-0.174, 7.745, 14.576], [3.834, 9.626, 17.378], [2.108, 1.138, 23.28], [7.103, 3.269, 15.099], [3.867, 8.481, 19.166], [5.564, 4.602, 19.623], [7.358, 7.535, 22.853], [2.106, 4.949, 21.758], [0.357, 7.536, 22.856], [0.358, 2.285, 22.855], [7.358, 6.062, 21.465], [9.259, 7.45, 19.477], [0.357, 8.787, 21.271], [4.063, 1.555, 17.867], [0.358, 0.814, 21.466], [5.608, 6.39, 23.279], [0.358, 3.537, 21.273], [5.599, 5.816, 18.063], [9.105, 8.829, 23.227], [4.233, 6.63, 14.07], [1.909, 7.505, 19.039], [3.407, 8.826, 15.141], [9.106, 1.138, 23.279], [3.844, 4.456, 17.579], [3.858, 7.535, 22.856], [7.356, 0.813, 21.465], [5.935, 0.487, 17.876], [5.606, 4.949, 21.757], [0.818, 2.49, 14.355], [2.005, 2.221, 19.158], [2.221, 5.921, 15.932], [7.371, 6.686, 17.876], [2.107, 6.389, 23.282], [9.058, 4.621, 19.546], [5.606, -0.3, 21.755], [9.107, 6.388, 23.281], [7.882, 1.189, 18.126], [9.034, -0.404, 19.615], [3.855, 3.535, 21.274], [0.268, 8.825, 18.998], [7.357, 8.786, 21.27], [3.82, 5.1, 15.258], [3.855, 8.785, 21.272], [7.046, 9.313, 17.605], [2.105, 8.83, 23.23], [2.106, -0.3, 21.756], [0.357, 6.063, 21.466], [9.107, -0.3, 21.754], [5.607, 1.139, 23.28], [5.606, 3.581, 23.232], [0.429, 4.904, 17.784], [2.985, 3.419, 14.754], [7.357, 2.285, 22.856], [3.857, 0.813, 21.466], [5.46, -0.63, 19.611], [3.857, 6.062, 21.469], [7.355, 3.536, 21.272], [2.104, 3.58, 23.232], [7.632, 3.009, 19.152], [9.107, 4.949, 21.757], [7.324, 8.331, 19.212], [2.216, 4.687, 19.653], [5.564, 7.323, 19.538], [3.99, 3.127, 19.155], [2.269, 5.866, 17.891], [9.106, 3.578, 23.229], [5.85, 2.138, 19.302], [2.259, 0.748, 17.78], [5.608, 8.831, 23.229], [0.47, 3.509, 19.246], [9.26, 6.124, 17.889], [3.857, 2.284, 22.857], [2.095, -0.518, 19.53], [8.504, 9.67, 14.152], [10.149, 7.908, 17.241], [9.199, 5.826, 15.771], [1.924, 2.671, 15.149], [0.149, 1.334, 14.67], [10.083, 9.588, 15.69], [0.761, 0.111, 14.522], [9.799, 6.741, 15.131], [9.182, 0.712, 18.62], [2.976, 9.2, 16.328], [7.31, 4.032, 17.419], [10.228, 0.119, 17.73], [1.668, 9.45, 16.677], [6.784, 4.089, 16.097], [9.602, 2.02, 19.218], [4.013, 7.006, 17.679], [9.404, 1.279, 15.266], [1.859, 2.042, 16.358], [5.809, 5.088, 15.996], [7.362, 1.306, 14.629]]}, "run_times": ["melt and quench of 2 cells with the learned potential PET-MAD, 64 runs (165 atoms): 2,003 to 8,393 s each on 4 vCPUs (AMD EPYC, Intel Xeon).", "r²SCAN relaxation, 128 runs (165 atoms): 113 to 844 s each on 16 vCPUs (AMD EPYC, Intel Xeon).", "HSE06 single point, 4 runs (165 atoms): 447 to 680 s each on 16 vCPUs (AMD EPYC, Intel Xeon)."]}